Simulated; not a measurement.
{"formula": "LaSnSb2", "space_group": "P4/nmm", "property": "optical response and colour of a metal", "method": {"name": "r²SCAN+rVV10", "program": "dft", "known_error": "In our tests on 21 metals, its reflectance near 633 nm missed the measured one by 4 percentage points in the median, but by 19 to 28 in copper, TiN and AuAl₂, and in an earlier test by 38 in VN."}, "notes": ["The spectrum is that of independent particles, without local fields or spin–orbit coupling. The free electrons' damping isn't calculated, but taken as 0.1 eV. The transitions between bands are smeared by 0.1 eV, and their lifetimes, which would smooth peaks and dips, are left out.", "A reflectance is a flat surface's at normal incidence, and the colour is that of its mirror reflection in daylight. They and ε are means over polarisations. The film is free-standing and has that mean ε, and the sunlight is AM1.5G. The sphere is far smaller than the wavelength, and a value for a range is a mean over photon energy. The dip is the lowest clear local minimum from 390 to 750 nm, and its place is only rough.", "r²SCAN+rVV10 misplaces the f levels of La, so the transitions from or to them are unreliable.", "The lowest plasmon is taken as the first energy at which ε₁ rises through zero with an ε₂ under 2, or under 5 if that zero is sharp. The strongest peak of energy loss can lie far higher. Over 8 eV ε₁ often grazes zero, so the plasmon can be many eV wide, and another zero could have counted. Its energy hasn't been tested against measurement."], "structure": {"origin_choice": 2, "cell": {"a": 4.442, "c": 11.901}, "sites": [["La", "2c", 0.25, 0.25, 0.2826], ["Sn", "2a", 0.75, 0.25, 0], ["Sb", "2b", 0.75, 0.25, 0.5], ["Sb", "2c", 0.25, 0.25, 0.7801]], "relaxed_in": "r²SCAN+rVV10", "starting_structure": "a calculated one from the Alexandria database"}, "values": {"unscreened_plasma_energy_of_free_electrons_eV": 4.98, "least_unscreened_plasma_energy_over_polarisations_eV": 2.94, "polarisation_of_plasmon_and_onset": "across c", "lowest_plasmon_eV": 14.3, "interband_onset_eV": null, "reflectance_percent": {"450 nm": 60, "550 nm": 57, "633 nm": 60, "650 nm": 60}, "permittivity_at_633_nm": {"ε1": -4.8, "ε2": 17}, "dip_in_reflectance": {"wavelength_nm": 520, "reflectance_percent": 55}, "interband_ε2": {"0.5 eV": 58, "0.75 eV": 35, "1 eV": 39, "1.25 eV": 31, "1.5 eV": 22, "2 eV": 17, "3 eV": 16, "5 eV": 7.1}, "plasmonic_quality_−ε1/ε2_at_633_nm": 0.28, "colour_CIELAB": {"L*": 80, "a*": 4, "b*": -2, "C*": 4}, "sunlight_absorbed_by_an_opaque_piece_percent": 35, "daylight_through_a_10_nm_film_percent": 25, "width_of_hyperbolic_range_eV": 0.0, "absorption_of_a_small_sphere_in_water_um2_per_um3": {"400 to 700 nm": 14, "700 to 1350 nm": 4.2}, "mean_interband_ε2_from_800_to_2500_nm": 35}, "ground_state": {"method": "r²SCAN+rVV10", "program": "dft", "energy_above_hull_meV_per_atom": 115, "magnetic_order": "none"}, "notes_on_the_results": {"notes": ["The free electrons' plasma energy is 4.98 eV (5.7 across c and 2.9 along c). The plasmon is given for light polarised across c, where the crystal conducts best. With the transitions between bands, the lowest plasmon lies at 14.30 eV, where that polarisation's ε₁ rises through zero and ε₂, with the free electrons' part, is 0.25.", "Up to 8 eV, the mean ε₂ of the transitions between bands has a local peak of 22 at 2.7 eV. For light polarised across c, the ε₂ of the transitions between bands is already over 1 at 0.3 eV, the lowest energy that is looked at, so no onset is given. A clear window, in which it stays under 1 just above the plasmon, is looked for only where the plasmon lies under 5 eV.", "At 633 nm, by axis, ε is −11 + 17i across c and 8.1 + 17i along c. Depending on the polarisation, it reflects 67% across c and 46% along c, a contrast of 21 points.", "The absorption of a small sphere of it in water has no strong, clear peak between 0.5 and 5 eV, but rises to 76 μm² per μm³ by 5 eV. The sphere's plasmon needs ε₁ near −3.5 and a small ε₂.", "From 0.56 eV to 2.76 eV, ε₁ is negative for one polarisation and positive for another. But to count as hyperbolic it has to be larger in size than ε₂ in both, and no such range is 0.05 eV wide. Within that stretch it comes nearest at 0.80 eV, where ε is −56 + 44i across c and 18 + 32i along c."]}, "run_times": {"this_property": ["r²SCAN+rVV10 single point with independent-particle optics (8 atoms, 256 k-points, 128-point k-mesh for the optics, 144 bands, k·p interpolation between the k-points): 2.2 min on 4 vCPUs (Intel Xeon)."]}}